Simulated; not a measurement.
{"formula": "Na2PdSiP2", "space_group": "Ibam", "property": "electric field gradients and quadrupole couplings", "method": {"name": "r²SCAN", "program": "dft", "known_error": "In our tests on 74 crystals, 83 quadrupole couplings of various elements lay typically 10% from the measured ones, and within 25% four times in five, though small ones can be far off."}, "notes": ["The gradients are for atoms at rest. Vzz is the tensor's principal value of largest size. A coupling is the size of eQVzz/h, for the isotope's tabulated quadrupole moment Q (Stone, IAEA, INDC(NDS)-0833, 2021)."], "structure": {"cell": {"a": 5.31, "b": 13.567, "c": 6.025}, "sites": [["Na", "8j", 0.2054, 0.1767, 0], ["Pd", "4a", 0, 0, 0.25], ["Si", "4b", 0.5, 0, 0.25], ["P", "8j", 0.2014, 0.3973, 0]], "relaxed_in": "r²SCAN", "starting_structure": "a calculated one from the Alexandria database"}, "values": {"sites": {"Na": {"Vzz_1e21_V_per_m2": 1.1, "asymmetry": 0.42, "Vzz_axis": "along c", "isotope": "23Na", "quadrupole_coupling_size_MHz": 2.75, "highest_NQR_line_MHz": 1.42}, "Pd": {"Vzz_1e21_V_per_m2": null}, "Si": {"Vzz_1e21_V_per_m2": 0.66, "asymmetry": 0.22}, "P": {"Vzz_1e21_V_per_m2": 3.98, "asymmetry": 0.49}}}, "ground_state": {"method": "r²SCAN", "program": "dft", "energy_above_hull_meV_per_atom": 91, "magnetic_order": "none"}, "notes_on_the_results": {"notes": ["In 10²¹ V/m², Vzz comes out as −4.01 (asymmetry 0.47) at Pd. That isn't given as a value, since it's what is left of large parts that cancel, on which our codes have disagreed.", "The remaining notes are on the crystal's structure and ground state.", "At its size, the gap in r²SCAN is typically 20 to 40% too narrow, by our tests, and can be under half the real one."]}, "run_times": {"this_property": ["r²SCAN single point with electric field gradients (12 atoms, 200 k-points): 12 s on 4 vCPUs (Intel Xeon)."]}}